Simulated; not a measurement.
{"formula": "C12H14Br2CdN2", "space_group": "P2_1/c", "property": "effective masses", "method": {"name": "r²SCAN+rVV10 without spin–orbit coupling or phonons, as the bare bands' conductivity masses, averaged over each edge's carriers at 300 K", "program": "The DFT code and BoltzTraP2 26.3.1"}, "notes": ["A carrier's mass is the harmonic mean over directions.", "The distance to the next band is the least at one k-point, among the states within 0.1 eV of the edge.", "Values are capped at 50 mₑ. A heavier mass is only rough, and the interpolation's noise can make it far too light.", "Coordinates of k are in the reciprocal axes of the conventional cell.", "The remaining notes are on the crystal's structure and ground state.", "The gap in r²SCAN+rVV10 is typically 20 to 30% too narrow, by our tests."], "caution": "Some of these results are doubtful; see the notes after them.", "structure": {"cell": {"a": 3.902, "b": 14.776, "c": 11.539, "beta": 87.96}, "sites": [["N", "4e", -0.0011, 0.1573, 0.9529], ["H", "4e", -0.0536, 0.0897, 0.3732], ["H", "4e", 0.033, 0.0768, 0.6214], ["H", "4e", 0.2317, 0.6301, 0.7005], ["H", "4e", 0.2754, 0.7065, 0.2576], ["H", "4e", 0.2279, 0.1958, 0.103], ["H", "4e", 0.3668, 0.1513, 0.6551], ["H", "4e", 0.4223, 0.0734, 0.5397], ["Cd", "2a", 0, 0, 0], ["C", "4e", -0.0389, 0.1606, 0.3969], ["C", "4e", 0.1369, 0.6837, 0.6463], ["C", "4e", 0.1609, 0.726, 0.1772], ["C", "4e", 0.1163, 0.2207, 0.0242], ["C", "4e", 0.1038, 0.1869, 0.5007], ["C", "4e", 0.239, 0.1189, 0.5836], ["Br", "4e", 0.5129, 0.5322, 0.3321]], "relaxed_in": "r²SCAN+rVV10", "starting_structure": "a measured one from the Crystallography Open Database"}, "values": {"electron_mass_mₑ": 4.5, "electron_masses_by_direction_mₑ": {"at 15° from c": 2.6, "at 15° from the normal to the bc plane": 5.2, "along b": 13}, "electron_density_of_states_mass_mₑ": 4.8, "effective_density_of_conduction_states_at_300_K_per_cm3": 2.7e+20, "conduction_bottom_at": "zone-boundary point k = (0.5, 0, 0)", "distance_to_the_next_conduction_band_eV": 0.0, "hole_mass_mₑ": 1.3, "hole_masses_by_direction_mₑ": {"along a": 0.44, "along b": "over 50", "normal to the ab plane": "over 50"}, "hole_density_of_states_mass_mₑ": 4.6, "effective_density_of_valence_states_at_300_K_per_cm3": 2.5e+20, "valence_top_at": "Γ", "distance_to_the_next_valence_band_eV": 0.0}, "ground_state": {"method": "r²SCAN+rVV10", "program": "dft", "energy_above_hull_meV_per_atom": 147, "magnetic_order": "none"}, "notes_on_the_results": {"notes": ["Holes, whose edge lies at Γ: 0.44 mₑ along a, 150 along b and 230 normal to the ab plane, with a harmonic mean of 1.30. Their density-of-states mass, with all bands and valleys, is 4.62 mₑ. At the edge's own wavevector, the next band lies 0.02 eV lower. Among the states within 0.1 eV of the edge, that vertical distance falls to zero.", "The remaining notes are on the crystal's structure and ground state.", "Its volume ends 6% smaller than in the measured structure from which it began. The calculation leaves out thermal and zero-point expansion."], "on_the_method": {"known_error": "We have no test on bands as narrow as its electrons', whose masses depend strongly on the functional, and whose real carriers often hop as small polarons, while in our tests the holes' masses of nine semiconductors were 13% off HSE06's."}}, "run_times": {"this_property": ["r²SCAN+rVV10 single point with band energies, 7 runs (62 atoms, 20 k-points): from 10 s (bands at 1 k-point) to 58 s (bands at 320 k-points) on 16 vCPUs (AMD EPYC), summing to 4.5 min.", "BoltzTraP2, band interpolation and Boltzmann transport (62 atoms, 6 bands, 724 irreducible k-points): 12 s on 4 vCPUs (AMD EPYC).", "Together these used 73 vCPU-minutes."]}}